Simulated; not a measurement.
{"formula": "Cs2AgAuCl6", "space_group": "I4/mmm", "property": "band gap", "method": {"name": "HSE06, without phonons or spin–orbit coupling, but for the values that name the coupling", "program": "dft", "known_error": "In our one test on a compound with trivalent Cu, Ag or Au, the mixed-valent AgO, HSE06's gap was a few tenths of an eV narrower than the measured one, though it often overstates other metals' gaps between d levels."}, "notes": ["HSE06's band edges were sought on its k-mesh, at points where the ground state's bands lie at or near their edges, and where its own levels pointed to a narrower gap. So a place that symmetry doesn't fix is usually taken from those bands, and is only rough.", "The change that spin–orbit coupling makes to the gap is from HSE06 made self-consistent with it.", "Coordinates of k are in the reciprocal axes of the conventional cell."], "caution": "The crystal's structure or ground state is in some doubt; see the notes after the results.", "values": {"band_gap_eV": 1.02, "gap_type": "indirect", "valence_top_at": "near k = (0.28, 0, 0)", "conduction_bottom_at": "near k = (0.5, 0, 0)", "least_direct_gap_eV": 1.13, "least_direct_gap_at": "near k = (0.44, 0, 0)", "band_gap_with_spin_orbit_eV": 1.07, "least_direct_gap_with_spin_orbit_eV": 1.18}, "structure": {"cell": {"a": 7.199, "c": 10.977}, "sites": [["Cs", "4d", 0, 0.5, 0.25], ["Ag", "2a", 0, 0, 0], ["Au", "2b", 0, 0, 0.5], ["Cl", "4e", 0, 0, 0.2188], ["Cl", "8h", 0.2698, 0.2698, 0]], "relaxed_in": "r²SCAN+rVV10", "starting_structure": "a measured one from the Crystallography Open Database"}, "ground_state": {"method": "r²SCAN+rVV10", "program": "dft", "energy_above_hull_meV_per_atom": 0, "band_gap_eV": 0.48, "band_gap_with_spin_orbit_eV": 0.5, "magnetic_order": "none"}, "notes_on_the_results": {"notes": ["At their nearest, the two edges' k-points lie 0.19 Å⁻¹ apart.", "In hindsight, the test on AgO probably shows no error of HSE06's.", "The remaining notes are on the crystal's structure and ground state.", "Its volume ends 5% smaller than in the measured structure from which it began, which is beyond the usual error.", "Learned potentials relaxed some other structures of this formula and put them higher, and DFT didn't calculate them, so one may still be lower."]}, "run_times": {"this_property": ["HSE06 single point with band energies, 2 runs (10 atoms): 11 s (16 k-points, bands at 2 k-points) and 28 s (75 k-points, bands at 4 k-points) on 16 vCPUs (AMD EPYC).", "HSE06+SOC single point with band energies (10 atoms, 16 k-points, bands at 2 k-points): 71 s on 16 vCPUs (AMD EPYC).", "Together these used 29 vCPU-minutes."]}}